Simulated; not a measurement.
{"material": "amorphous Zr₀.₈Hf₀.₂O₂ on Si", "family": "amorphous insulators on silicon, germanium and other cubic channels", "design": {"channel": "Si", "host": "Zr", "guest": "Hf", "share": 0.2, "nitrogen": 0}, "what": "band alignment of amorphous Zr₀.₈Hf₀.₂O₂ and Si(001), as the mean of 10 stacks", "method": "A stack is periodic, with two abrupt interfaces on Si(001), and has no native oxide, interlayer, hydrogen or fixed charge. The insulator has just enough extra anions to take the electrons of the faces' cut bonds. The insulator was melted and quenched between the faces by the learned potential PET-MAD, with every mass set to 25 u, under restraints that keep the channel whole, its back bonds free of anions, the anions apart and the film unpolarised. Then r²SCAN relaxed it for up to about eight steps at one k-point, with the channel's inner planes held, and lined up the two sides by the potentials at their atoms. The insulator's edges are medians over 6 cells of the glass alone, which PET-MAD quenched and r²SCAN relaxed. They are from PBE0 with 1/ε∞ of exact exchange, in one snapshot of PET-MAD's zero-point and 300 K vibrations. The channel's edges are HSE06's at r²SCAN's lattice, with the valence edge raised as spin–orbit coupling raises r²SCAN's. The code is our DFT code, but for the channel's lattice and spin–orbit shift and the glass's ε∞, which are VASP's. The optical permittivity is from r²SCAN in VASP.", "check_against_measurements": {"summary": "This method failed its check, against internal photoemission from one group on 12 channels and photoemission from seven groups on silicon. Between channels, a change in the insulator's conduction edge over the channel's valence edge was 0.68 eV off (root mean square), where 0.5 was allowed and predicting no change gives 0.70. A change of insulator was 0.69 eV off for electrons, against 0.64, and 0.87 for holes, against 0.92. Without silica, both were about twice as far off as predicting no change. Against internal photoemission, the conduction edges of insulators other than silica lay 0.5 eV too low on silicon, on average, and 0.5 eV too high on germanium. Barriers for holes were 0.7 eV too high on average, and Al₂O₃'s and HfO₂'s on silicon 0.9 to 2.3 eV too high. Nine of the alloy channels weren't compared, SiGe among them. The channel's gap, which the barrier for electrons subtracts, is unchecked, as are the density, the permittivity and the bonds.", "properties": {}}, "caveats": ["The potential feels no long-range field, and it sets where the ions near the interface end up, and so the interface's dipole. Melting eight pairs again in r²SCAN moved their mean barriers by up to 0.7 eV, and the standard errors leave that out.", "A stack has a gap if r²SCAN gives it over 0.3 eV at its one k-point. The others are averaged in, and the mean is unsound if they are the majority.", "By our own rule, a cell is partly crystallised if its cations' strongest Bragg peak is over half a perfect crystal's. Glassy ones have 0.15 to 0.4 of it, and some lie between.", "The hybrid's gaps of these glasses can miss those of real films by about 2 eV either way. Silica's is 9.9 eV against a measured 8.9 (Afanas'ev and Stesmans, 2000)."], "why_null": "On silicon, melts by this potential put the conduction edges of Al₂O₃, AlN and ZrO₂ 0.9 to 1.7 eV below those from internal photoemission, so such melts' barriers are left null where the cations are mostly Al or mostly Zr.", "against_photoemission": "This very pair wasn't compared. In the check's ZrO₂ on Si, the insulator's conduction edge over the channel's valence edge is 0.57 eV below the median of 3 series of measurements (whose values span 1.0 eV), and the barrier for holes is 0.30 eV above the median of 3 series of measurements (whose values span 0.6 eV). This design may miss by another amount.", "percent_of_stacks_with_a_gap": 100.0, "channel_gap_ev": 1.117, "values": {"electron_barrier_ev": null, "hole_barrier_ev": null, "insulator_gap_ev": 5.523, "density_g_cm3": 6.106, "optical_permittivity": 4.51}, "standard_errors_of_sampling": {"electron_barrier_ev": null, "hole_barrier_ev": null, "insulator_gap_ev": 0.081, "density_g_cm3": 0.049, "optical_permittivity": 0.043}, "standard_deviation_between_stacks_ev": 0.235, "with_the_glass_edges_from": {"r2scan": {"electron_barrier_ev": null, "hole_barrier_ev": null}, "hse06": {"electron_barrier_ev": null, "hole_barrier_ev": null}, "dielectric_dependent_pbe0_at_rest": {"electron_barrier_ev": null, "hole_barrier_ev": null}}, "partly_crystallised_but_counted_with_the_rest": {"stacks": "0 of 10", "cells_of_the_glass": "0 of 6"}, "definitions": "The barrier for holes is the channel's valence edge less the insulator's, and that for electrons is the insulator's conduction edge less the channel's. By our own rule, the glass's valence edge passes over one filled level for every 20 anions, which in oxides usually puts it 0.2 to 0.7 eV under the highest, and with nitrogen can put it further. Its conduction edge passes over up to as many empty levels that are spread over fewer than ten atoms.", "run_times": ["r²SCAN and HSE06 on the channel's crystal in our DFT code (8 atoms): 26 s on 16 vCPUs (Intel Xeon).", "melt, quench and vibrations of the glass with PET-MAD, 6 runs (105 atoms): 776 to 2,480 s each on 4 vCPUs (AMD EPYC, Intel Xeon).", "r²SCAN relaxation of the glass in our DFT code, 6 runs (105 atoms): 126 to 591 s each on 16 vCPUs (AMD EPYC, Intel Xeon).", "levels of the glass in our DFT code, once with HSE06 and twice with dielectric-dependent PBE0, 6 runs (105 atoms): 230 to 538 s each on 16 vCPUs (AMD EPYC, Intel Xeon).", "melt and quench of the insulator on the channel with PET-MAD, 10 runs (209 atoms): 1,009 to 3,048 s each on 16 vCPUs (AMD EPYC).", "r²SCAN relaxation of the stack in our DFT code, 10 runs (209 atoms): 122 to 432 s each on 16 vCPUs (AMD EPYC, Intel Xeon)."]}